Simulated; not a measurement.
{"formula": "Rb3Ho2ErTe6", "space_group": "C2/m", "property": "effective masses", "method": {"name": "r²SCAN+rVV10 without spin–orbit coupling or phonons, as the bare bands' conductivity masses, averaged over each edge's carriers at 300 K", "program": "Our DFT code and BoltzTraP2 26.3.1", "known_error": "We have no test with 4f electrons in the core, and in our tests against HSE06 with spin–orbit coupling, r²SCAN's mean masses were 8% off for the electrons of 12 semiconductors and 13% off for the holes of nine, which were mostly too light."}, "notes": ["A carrier's mass is the harmonic mean over directions.", "The distance to the next band is the least at one k-point, among the states within 0.1 eV of the edge.", "Spin–orbit coupling on its heavy atoms can change the masses markedly.", "Real 4f levels, which are left out, can lie within the gap, and then take the place of a band edge.", "Spin–orbit coupling splits a degenerate valence top, and can make the holes' density-of-states mass lighter.", "Coordinates of k are in the reciprocal axes of the conventional cell.", "The remaining notes are on the crystal's structure and ground state.", "Ho and Er are calculated as trivalent, with their 4f electrons held in the core, so those moments and levels are left out. Their PAW files are pslibrary's, regenerated with an added f projector that was set by agreement with VASP.", "The ground state leaves out spin–orbit coupling, which may narrow its gap.", "The gap in r²SCAN+rVV10 is typically 20 to 30% too narrow, by our tests."], "structure": {"cell": {"a": 7.715, "b": 13.362, "c": 8.813, "beta": 106.97}, "sites": [["Rb", "2a", 0, 0, 0], ["Rb", "4g", 0, 0.333, 0], ["Ho", "4h", 0, 0.1666, 0.5], ["Er", "2d", 0, 0.5, 0.5], ["Te", "4i", 0.2345, 0, 0.7005], ["Te", "8j", 0.233, 0.3338, 0.7004]], "relaxed_in": "r²SCAN+rVV10", "starting_structure": "a calculated one from the Alexandria database"}, "values": {"electron_mass_mₑ": 0.47, "electron_masses_by_direction_mₑ": {"along b": 0.41, "along a": 0.41, "normal to the ab plane": 0.71}, "electron_density_of_states_mass_mₑ": 1.3, "effective_density_of_conduction_states_at_300_K_per_cm3": 3.8e+19, "conduction_bottom_at": "zone-boundary point k = (0, 1, 0)", "distance_to_the_next_conduction_band_eV": 0.24, "hole_mass_mₑ": 0.52, "hole_masses_by_direction_mₑ": {"along b": 0.37, "along a": 0.37, "normal to the ab plane": 2.6}, "hole_density_of_states_mass_mₑ": 1.1, "effective_density_of_valence_states_at_300_K_per_cm3": 2.7e+19, "valence_top_at": "Γ", "distance_to_the_next_valence_band_eV": 0.0}, "ground_state": {"method": "r²SCAN+rVV10", "program": "our DFT code", "energy_above_hull_meV_per_atom": 0, "magnetic_order_without_4f_moments": "none"}, "notes_on_the_results": {"notes": ["Two bands meet at the valence top, to within 5 meV."]}, "run_times": {"this_property": ["Our DFT code, r²SCAN+rVV10 single point with band energies, 6 runs (12 atoms, 3×3×3 k-mesh): from 16 s (bands at 46 k-points) to 51 s (bands at 103 k-points) on 16 vCPUs (Intel Xeon), summing to 3.1 min.", "BoltzTraP2, band interpolation and Boltzmann transport (12 atoms, 6 bands, 662 irreducible k-points): 21 s on 4 vCPUs (AMD EPYC).", "Together these used 50 vCPU-minutes."]}}